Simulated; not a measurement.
{"formula": "MgCrO4", "space_group": "Cmcm", "property": "spin–orbit splittings at the band edges", "method": {"name": "r²SCAN with spin–orbit coupling", "program": "dft", "known_error": "In our tests on 11 semiconductors with no atom heavier than tellurium, r²SCAN's split-off energies were typically 5% under the measured ones (in Carrier and Wei, arXiv:cond-mat/0403409), while its gaps are usually too narrow, and its spin splittings have had only one test against measurement (Sakano et al., arXiv:1205.3005)."}, "notes": ["The bands, and so the gap, were made self-consistent with spin–orbit coupling, with no atom moved.", "The crystal has an inversion, which with time reversal keeps every level twofold, so no band's spins are split.", "Coordinates of k are in the reciprocal axes of the conventional cell.", "The remaining notes are on the crystal's structure and ground state.", "In a chromate or an alkali metal's vanadate, the gap in r²SCAN can be too wide, as four were by 15 to 23% in our tests."], "values": {"r²SCAN_gap_without_the_coupling_eV": 2.67, "r²SCAN_gap_with_the_coupling_eV": 2.67, "valence_top_at": "Γ", "conduction_bottom_at": "zone-boundary point k = (0, 1, 0)", "valence_spin_splitting_meV": 0, "valence_spin_splitting_coefficient_α_eV_Å": 0, "conduction_spin_splitting_meV": 0, "conduction_spin_splitting_coefficient_α_eV_Å": 0}, "structure": {"cell": {"a": 5.484, "b": 8.315, "c": 6.344}, "sites": [["Mg", "4a", 0, 0, 0], ["Cr", "4c", 0, 0.3587, 0.25], ["O", "8f", 0, 0.2467, 0.0438], ["O", "8g", 0.2478, 0.973, 0.25]], "relaxed_in": "r²SCAN", "starting_structure": "a calculated one from the Materials Project"}, "ground_state": {"method": "r²SCAN", "program": "dft", "energy_above_hull_meV_per_atom": 0, "magnetic_order": "none"}, "notes_on_the_results": {"notes": ["Without the coupling, neither edge is a threefold level that lies clear of the other bands, so no split-off energy is given."]}, "run_times": {"this_property": ["r²SCAN+SOC single point with band energies (12 atoms, 60 k-points, with a search for the band edges): 82 s on 16 vCPUs (Intel Xeon)."]}}